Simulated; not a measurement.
{"formula": "Sc2AlGe2", "space_group": "Immm", "property": "orbital make-up of the electronic states", "method": {"name": "r²SCAN, with Löwdin's projections of the states", "program": "our DFT code", "known_error": "In our tests on 61 crystals, our DFT code and VASP agreed within 0.05 eV on a centre and 1 point on a share nine times in ten, but another choice of orbitals often changes a share by 10 to 60% of itself, and typically moves a centre by 0.1 eV, or by 0.3 for an early metal's d and 0.7 for a metal's p."}, "notes": ["Our DFT code projects the states on free atoms' orbitals, made orthogonal by Löwdin's method, and our own script averages over energy, so counts and shares are approximate.", "A shell's centre is the mean energy of the middle 80% of its filled states, over all its element's atoms, and its marks are the means around their 10% and 90% points. Its count includes its share of the bonds, so a formally empty shell has one too.", "Energies are from the Fermi level, and states are counted down to −17 eV. A shell may have gaps between its marks, so its centre is a mean and needn't be a level. Weight in a distant band can pull a mark far out, and the centre too.", "Densities of states are of both spins, and are converged to about 5%, except beside narrow peaks and in dips. Those at the Fermi level are averaged over about 0.1 eV, so beside a steep edge they take in its tail.", "The rest of the states lies in shells that aren't named, such as most elements' outer s, or in no orbital, as between the atoms. Most metals' empty p shells aren't projected on, so their neighbours' counts and shares take in part of that weight.", "The d shell of Sc is wide enough to take in part of the neighbours' states, so its weight in the filled states and at the Fermi level can be too high."], "caution": "The crystal's structure or ground state is in some doubt; see the notes after the results.", "structure": {"cell": {"a": 3.941, "b": 5.793, "c": 8.087}, "sites": [["Sc", "4i", 0, 0, 0.2894], ["Al", "2b", 0, 0.5, 0.5], ["Ge", "4g", 0, 0.2841, 0]], "relaxed_in": "r²SCAN", "starting_structure": "a calculated one from the Alexandria database"}, "values": {"filled_shells": {"Sc 3d": {"electrons_per_atom": 1.9, "centre_eV": -1.65, "lower_mark_eV": -6.0, "upper_mark_eV": -0.2}, "Al 3p": {"electrons_per_atom": 2.3, "centre_eV": -3.84, "lower_mark_eV": -9.9, "upper_mark_eV": -0.8}, "Ge 4s": {"electrons_per_atom": 1.3, "centre_eV": -8.98, "lower_mark_eV": -11.1, "upper_mark_eV": -3.6}, "Ge 4p": {"electrons_per_atom": 3.1, "centre_eV": -3.2, "lower_mark_eV": -7.0, "upper_mark_eV": -1.1}}, "states_at_the_fermi_level_per_eV_per_atom": 0.47, "mean_states_per_eV_per_atom_in_ranges_from_the_fermi_level": {"−1.5 to 0 eV": 0.55, "−0.3 to 0 eV": 0.57, "0 to 0.3 eV": 0.36, "0 to 1.5 eV": 0.38}, "shares_at_the_fermi_level_percent": {"Sc 3d": 66, "Ge 4p": 15, "Al 3p": 7, "Ge 4s": 2, "the rest": 9}, "states_at_the_fermi_level_per_eV_per_atom_of_its_element": {"Sc 3d": 0.79, "Al 3p": 0.17, "Ge 4s": 0.024, "Ge 4p": 0.18}}, "ground_state": {"method": "r²SCAN", "program": "our DFT code", "energy_above_hull_meV_per_atom": 24, "magnetic_order": "none"}, "notes_on_the_results": {"notes": ["Within 1.5 eV of the Fermi level the density of states, per eV and atom and averaged over about 0.1 eV, is highest (0.75) at the upper end of that range. Within 1.5 eV of the Fermi level it is lowest (0.21) at +0.45 eV.", "The remaining notes are on the crystal's structure and ground state.", "Another structure of this formula, one built by analogy with a form of Sc₂AlSi₂, in space group P4/mbm, lies 12 meV per atom below the crystal."]}, "run_times": {"this_property": ["Our DFT code, r²SCAN single point with density of states (5 atoms, 11×11×11 k-mesh, 20×20×20 k-mesh for the density of states): 12 s on 16 vCPUs (AMD EPYC)."]}}